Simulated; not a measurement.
{"formula": "Sr3NiSn3", "space_group": "C2/m", "property": "Mössbauer parameters", "of": {"nucleus": "119Sn"}, "method": {"name": "r²SCAN", "program": "dft", "known_error": "In our tests its isomer shifts missed 27 measured ones by 0.12 mm/s on average, and its splittings were typically a quarter off, and too large for tin(II)."}, "notes": ["The parameters are for atoms at rest. Velocities are for the γ ray of 23.87 keV. The splitting has the sign of eQVzz, for the excited level's tabulated quadrupole moment Q of −132 mb (Stone, IAEA, INDC(NDS)-0833, 2021). A site's number counts its element's sites in the structure's order.", "The isomer shift is against CaSnO₃ or SnO₂, from the density at the nucleus by a straight line that is fitted to the measured shifts of 27 sites. How well it ranks similar crystals hasn't been tested.", "Spin–orbit coupling is left out, which can move the gradients at and beside Sn. In our tests it moved some heavy elements' by next to nothing, and Bi's in Bi₂Se₃ by over half.", "Where the asymmetry is near 1, the signs and Vzz's axis say little."], "values": {"sites": {"Sn1": {"isomer_shift_mm_per_s": 1.99, "quadrupole_splitting_mm_per_s": -1.31, "Vzz_1e21_V_per_m2": 15.5, "asymmetry": 0.34, "Vzz_axis": "along a"}, "Sn2": {"isomer_shift_mm_per_s": 1.99, "quadrupole_splitting_mm_per_s": 1.59, "Vzz_1e21_V_per_m2": -17.0, "asymmetry": 0.92, "Vzz_axis": "along b"}, "Sn3": {"isomer_shift_mm_per_s": 1.96, "quadrupole_splitting_mm_per_s": -1.58, "Vzz_1e21_V_per_m2": 19.0, "asymmetry": 0.14, "Vzz_axis": "towards a neighbouring Sn"}}, "mean_isomer_shift_mm_per_s": 1.98}, "structure": {"cell": {"a": 11.91, "b": 4.77, "c": 15.721, "beta": 110.44}, "sites": [["Sr", "4i", 0.0237, 0, 0.3882], ["Sr", "4i", 0.0977, 0, 0.9176], ["Sr", "4i", 0.2464, 0, 0.2361], ["Ni", "4i", 0.2588, 0, 0.6004], ["Sn", "4i", 0.3335, 0, 0.4591], ["Sn", "4i", 0.3876, 0, 0.921], ["Sn", "4i", 0.4511, 0, 0.753]], "relaxed_in": "r²SCAN", "starting_structure": "a calculated one from the Alexandria database"}, "ground_state": {"method": "r²SCAN", "program": "dft", "energy_above_hull_meV_per_atom": 66, "magnetic_order": "none"}, "notes_on_the_results": {"notes": ["By Löwdin's projections, Sn1's valence shell holds 1.42 s and 2.96 p electrons, of which the p orbital along the axis of Vzz holds 0.87 electrons, and the two across it 1.05 each on average; Sn2's valence shell holds 1.33 s and 3.00 p electrons, of which the p orbital along the axis of Vzz holds 1.17 electrons, and the two across it 0.91 each on average; Sn3's valence shell holds 1.34 s and 3.09 p electrons, of which the p orbital along the axis of Vzz holds 0.83 electrons, and the two across it 1.13 each on average. These counts move charge from anions to cations, so they compare only between sites with like neighbours, and to about 0.03 electron. In our tests such counts followed large changes of a gradient, but not always those of about 10%. In a few test crystals an s electron was worth about +3.6 mm/s of shift, and a p electron −0.4."]}, "run_times": {"this_property": ["r²SCAN single point with electric field gradients, 2 runs (14 atoms): 22 s (288 k-points) and 37 s (540 k-points) on 16 vCPUs (AMD EPYC).", "r²SCAN single point (14 atoms, 288 k-points): 42 s on 16 vCPUs (AMD EPYC).", "Together these used 27 vCPU-minutes."]}}